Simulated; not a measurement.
{"formula": "Na4Rh3VS8", "space_group": "R-3m", "property": "effective masses", "method": {"name": "r²SCAN without spin–orbit coupling or phonons, as the bare bands' conductivity masses, averaged over each edge's carriers at 300 K", "program": "The DFT code and BoltzTraP2 26.3.1"}, "notes": ["A carrier's mass is the harmonic mean over directions.", "The distance to the next band is the least at one k-point, among the states within 0.1 eV of the edge.", "The masses are averaged over magnetic domains.", "The moments are held in their order, which a real crystal may have lost at 300 K. Another order, even of nearly the same energy, can halve or double a heavy mass.", "Values are capped at 50 mₑ. A heavier mass is only rough, and the interpolation's noise can make it far too light.", "The calculated cell is nearly 8 copies of a smaller one. That folds the bands, so the next band can be the same one, brought from another wavevector.", "The remaining notes are on the crystal's structure and ground state.", "r²SCAN can choose the wrong magnetic order, or give one to a crystal that really has none."], "caution": "Some of these results are doubtful; see the notes after them.", "values": {"electron_mass_mₑ": 3.7, "electron_masses_by_direction_mₑ": {"in the ab plane": 3.1, "along c": 6.0}, "electron_density_of_states_mass_mₑ": 3.1, "effective_density_of_conduction_states_at_300_K_per_cm3": 1.4e+20, "distance_to_the_next_conduction_band_of_its_spin_eV": 0.4, "hole_mass_mₑ": 5.2, "hole_masses_by_direction_mₑ": {"in the ab plane": 3.5, "along c": "over 50"}, "hole_density_of_states_mass_mₑ": 7.9, "effective_density_of_valence_states_at_300_K_per_cm3": 5.5e+20, "distance_to_the_next_valence_band_of_its_spin_eV": 0.0}, "structure": {"cell": {"a": 7.204, "c": 18.997}, "sites": [["Na", "3a", 0, 0, 0], ["Na", "9e", 0.5, 0, 0], ["Rh", "9d", 0.5, 0, 0.5], ["V", "3b", 0, 0, 0.5], ["S", "6c", 0, 0, 0.2294], ["S", "18h", 0.1641, 0.8359, 0.1007]], "relaxed_in": "r²SCAN", "starting_structure": "a calculated one from the Alexandria database"}, "ground_state": {"method": "r²SCAN", "program": "dft", "energy_above_hull_meV_per_atom": 21, "magnetic_order": "antiferromagnetic"}, "notes_on_the_results": {"notes": ["Holes: 3.52 mₑ in the ab plane and 120 along c, with a harmonic mean of 5.20. Their density-of-states mass, with all bands and valleys, is 7.86 mₑ. At the edge's own wavevector, the next band of its spin lies 0.07 eV lower. Among the states within 0.1 eV of the edge, that vertical distance falls to zero.", "The gap of these bands, 0.59 eV, is well under HSE06's, 2.05, but HSE06 can overstate the gaps of such compounds, so either may be the nearer.", "The real crystal may be a metal, without these band edges.", "The remaining notes are on the crystal's structure and ground state.", "Without a U, the gap in r²SCAN of a compound with moments on an open d shell can be several times too narrow."], "on_the_method": {"known_error": "We have no test on magnets or on bands as narrow as its electrons' and holes', whose masses depend strongly on the functional, and whose real carriers often hop as small polarons."}}, "run_times": {"this_property": ["r²SCAN single point with band energies, 6 runs (32 atoms, 100 k-points, spin-polarised): from 86 s (bands at 1 k-point) to 7.7 min (bands at 320 k-points) on 16 vCPUs (Intel Xeon), summing to 23 min.", "BoltzTraP2, band interpolation and Boltzmann transport (32 atoms, 16 bands, 486 irreducible k-points): 6 s on 4 vCPUs (Intel Xeon).", "Together these used 6.1 vCPU-hours."]}}